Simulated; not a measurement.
{"formula": "Li5NiSi2O8", "space_group": "C2", "property": "relaxed structure and formation energy", "method": {"name": "r²SCAN+U (U = 2.4 eV on Ni)", "program": "dft", "known_error": "On oxides and halides with a U in our tests, it missed measured formation enthalpies by 0.03 eV per atom and volumes by 1% on average. Its competing phases and elements may have used any of our builds. Put on one zero, their energies agreed within 0.13 meV per atom in nine of ten, but about one magnetic run in fifty ended in another state."}, "notes": ["A learned potential took the relaxation's first steps, and DFT finished it. No distortion of lower symmetry was looked for, except any that an order of spins or orbitals brings, so the crystal may be unstable against one.", "The hull is built from a list of measured and predicted phases of these elements, in the same method. Most of those were relaxed by a learned potential and then loosely by DFT, which in a few left the potential's cell as it was.", "The energies of the metals with a U, and of O₂, F₂ and Cl₂, each have a shift that is fitted to measured formation enthalpies.", "A label such as Li1 counts that element's sites, in the structure's order.", "The formation energy is relative to bcc Li, Ni's fitted energy, diamond Si and O₂'s fitted energy.", "Our list of phases has no other structure of this formula, so none was compared.", "The relaxed crystal is itself among the listed phases, one from the Materials Project.", "In our tests on oxides, the gap in r²SCAN with a U missed measured ones by 0.5 eV on average, and was about as often too wide as too narrow.", "r²SCAN+U can choose the wrong magnetic order, or give one to a crystal that really has none."], "caution": "Some of these results are doubtful; see the notes after them.", "structure": {"cell": {"a": 7.23, "b": 7.32, "c": 6.223, "beta": 90.41}, "sites": [["Li", "2a", 0, 0, 0], ["Li", "2a", 0, 0.3514, 0], ["Li", "2b", 0, 0.3628, 0.5], ["Li", "4c", 0.1889, 0.6522, 0.7612], ["Ni", "2b", 0, 0.9917, 0.5], ["Si", "4c", 0.1762, 0.6629, 0.246], ["O", "4c", 0.0292, 0.4992, 0.2511], ["O", "4c", 0.0445, 0.8525, 0.2619], ["O", "4c", 0.1923, 0.1617, 0.5323], ["O", "4c", 0.1985, 0.1718, 0.9643]], "relaxed_in": "r²SCAN+U (U = 2.4 eV on Ni)", "before_relaxation": {"source": "a calculated one from the Alexandria database", "space_group": "C2", "cell": {"a": 7.35, "b": 7.433, "c": 6.292, "beta": 90.22}, "sites": [["Li", "2a", 0, 0, 0], ["Li", "2a", 0, 0.3529, 0], ["Li", "2b", 0, 0.362, 0.5], ["Li", "4c", 0.1874, 0.6529, 0.76], ["Ni", "2b", 0, 0.9916, 0.5], ["Si", "4c", 0.1778, 0.6638, 0.2466], ["O", "4c", 0.0316, 0.5011, 0.2516], ["O", "4c", 0.047, 0.8526, 0.264], ["O", "4c", 0.1903, 0.1609, 0.5335], ["O", "4c", 0.1985, 0.1737, 0.9646]]}}, "values": {"formation_energy_eV_per_atom": -2.419, "energy_above_hull_meV_per_atom": 65, "band_gap_eV": 1.42, "gap_is_direct": false, "least_direct_gap_eV": 1.44, "density_g_per_cm3": 2.8, "volume_Å3_per_atom": 10.29, "magnetic_order": "ferromagnetic", "kind_of_order_is_decided_in_this_method": false, "net_moment_μB_per_formula_unit": 3.0, "dimensions_of_bonding": 3, "is_polar": true, "nearest_neighbours_Å": {"Si–O": 1.6, "Ni–O": 1.83, "Li–O": 1.86}, "neighbours": {"Li1, Li2 and Li3": "4 O at 1.86 to 2.03 Å [LiO₄ tetrahedron, angles 87 to 115°]", "Li4": "4 O at 1.89 to 2.24 Å [LiO₄, with angles of 76 to 129°]", "Ni": "4 O (2 at 1.83 and 2 at 1.88 Å) [NiO₄ tetrahedron, angles 97 to 115°]", "Si": "4 O (2 at 1.60, 1 at 1.67 and 1 at 1.69 Å) [SiO₄ tetrahedron, angles 104 to 115°]", "O1 and O4": "1 Si at 1.60 Å and 3 Li at 1.86 to 1.96 Å", "O2": "1 Si at 1.69 Å, 1 Ni at 1.83 Å and 2 Li at 1.98 and 2.24 Å", "O3": "1 Si at 1.67 Å, 1 Ni at 1.88 Å and 2 Li at 2.03 Å"}, "shortest_distances_of_other_pairs_Å": {"Li–Li": 2.57, "Li–Si": 2.64, "Li–Ni": 2.72, "Ni–Si": 3.08, "Si–Si": 3.97}, "lowest_mixture_of_other_formulas": [{"formula": "Li2SiO3", "space_group": "Cmc2_1", "share_of_atoms": 0.75, "formation_energy_eV_per_atom": -2.808, "structure_is_from": "the Materials Project"}, {"formula": "Li2NiO3", "space_group": "C2/m", "share_of_atoms": 0.188, "formation_energy_eV_per_atom": -1.604, "structure_is_from": "the Materials Project"}, {"formula": "NiO", "space_group": "Fm-3m", "share_of_atoms": 0.062, "formation_energy_eV_per_atom": -1.234, "structure_is_from": "the Materials Project"}], "energy_above_that_mixture_meV_per_atom": 65}, "notes_on_the_results": {"notes": ["Another state ties with parallel spins, which are shown by convention.", "Through its 4 O, each Li shares edges with 0 to 1 Li, 0 to 1 Ni and 0 to 1 Si, and corners with 4 to 6 Li (Li–O–Li 99 to 111°), 0 to 2 Ni and 2 to 4 Si. Through its 4 O, Ni shares an edge with 1 Li, and corners with 6 Li and 4 Si. Through its 4 O, Si shares an edge with 1 Li, and corners with 8 Li and 2 Ni.", "The magnetic order is undecided, since the lowest states are too close to rank with confidence.", "Occupations of the d shells' natural orbitals, out of 1 for each spin, with U = 2.4 eV on Ni: Ni, majority 1.00 × 3, 0.99 × 2 and minority 1.00 × 2, 0.37, 0.33, 0.29.", "The electrons with a U may settle in several states, and this is the lowest that a search found in this cell.", "The band gap is indirect, from a point near k = (0.83, 0, −0.4) to Γ. Both edges of the gap belong to the minority spin. The least direct gap within one spin lies at the zone-boundary point k = (0, 1, 0.5). Here k is in the reciprocal axes of the conventional cell."]}, "run_times": {"relaxation_and_ground_state": ["The learned potential PET-OMat, first guess at the structure, which DFT may not use (16 atoms): 10 s on 4 vCPUs (AMD EPYC).", "r²SCAN+U single point, 7 runs (spin-polarised): from 16 s (16 atoms, 32 k-points, light settings) to 39 s (16 atoms, 64 k-points) on 4 vCPUs (Intel Xeon), summing to 3.0 min.", "r²SCAN+U single point, 6 runs (spin-polarised): from 9 s (32 atoms, 16 k-points, light settings) to 62 s (32 atoms, 128 k-points) on 16 vCPUs (Intel Xeon), summing to 2.5 min.", "r²SCAN+U search for the lowest filling of the orbitals, 2 runs (16 atoms, 18 k-points, spin-polarised, light settings): 23 to 24 s each on 4 vCPUs (Intel Xeon).", "r²SCAN+U relaxation (16 atoms, 64 k-points, spin-polarised, 6 steps): 24 s on 16 vCPUs (Intel Xeon).", "r²SCAN+U single point (16 atoms, 32 k-points, light settings): 13 s on 4 vCPUs (Intel Xeon).", "r²SCAN+U single point with band energies, 3 runs (16 atoms, 256 k-points, spin-polarised): from 22 s (bands at 113 k-points) to 39 s (bands at 46 k-points) on 16 vCPUs (Intel Xeon), summing to 86 s.", "Together these used 86 vCPU-minutes."]}}